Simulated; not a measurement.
{"formula": "C18H36Cl4N8O6Pt", "space_group": "P-1", "property": "Bader charges", "method": {"name": "r²SCAN+rVV10, with Bader's analysis of the density", "program": "our DFT code", "known_error": "In our tests on over 100 crystals, our DFT code's and VASP's mean charges of an element differed by 0.01 e in the median, and by about 0.3 e at most, in perchlorates, where our DFT code's match a calculation with all the electrons."}, "notes": ["Sites are numbered by element in the order of the structure's list, and are given only where an element's atoms differ by 0.05 e or more.", "A Bader charge is not an oxidation state: in a salt it's usually smaller, and in an alloy it also counts how the atoms share the space.", "Our own script averages the atoms' charges, and gives any maximum of the density on a bond between two like atoms of a non-metal or metalloid to those atoms.", "The values leave out spin–orbit coupling.", "The remaining notes are on the crystal's structure and ground state.", "In a crystal of molecules, the gap in r²SCAN+rVV10 was typically 35 to 45% narrower than by G₀W₀ in our tests."], "caution": "The crystal's structure or ground state is in some doubt; see the notes after the results.", "structure": {"cell": {"a": 6.885, "b": 8, "c": 13.722, "alpha": 104.74, "beta": 98.55, "gamma": 95.78}, "sites": [["N", "2i", 0.1913, 0.4978, 0.7563], ["N", "2i", 0.2077, 0.9755, 0.1139], ["N", "2i", 0.323, 0.7871, 0.4631], ["N", "2i", 0.4233, 0.0234, 0.2904], ["H", "2i", -0.0305, 0.541, 0.393], ["H", "2i", -0.0475, 0.6151, 0.7051], ["H", "2i", 0.191, 0.3442, 0.8553], ["H", "2i", 0.1624, 1.0002, 0.5569], ["H", "2i", 0.1837, 0.0355, 0.6922], ["H", "2i", 0.1778, 0.6673, 0.6642], ["H", "2i", 0.2262, 0.183, 0.4264], ["H", "2i", 0.2132, 0.0673, 0.1814], ["H", "2i", 0.2749, 0.7174, 0.9666], ["H", "2i", 0.2943, 0.5953, 0.0578], ["H", "2i", 0.3164, 0.1864, 0.6443], ["H", "2i", 0.241, 0.6671, 0.3238], ["H", "2i", 0.363, 0.3543, 0.3959], ["H", "2i", 0.3568, 0.3669, 0.5259], ["H", "2i", 0.4315, 0.6986, 0.821], ["H", "2i", 0.4635, 0.4943, 0.8446], ["H", "2i", 0.5125, 0.7142, 0.0382], ["H", "2i", 0.478, 0.5222, 0.7222], ["Pt", "1a", 0, 0, 0], ["C", "2i", 0.0972, 0.3838, 0.7955], ["C", "2i", 0.0813, 0.563, 0.6783], ["C", "2i", 0.2623, 0.0478, 0.6303], ["C", "2i", 0.3287, 0.8658, 0.1214], ["C", "2i", 0.361, 0.2786, 0.4518], ["C", "2i", 0.3545, 0.7137, 0.0401], ["C", "2i", 0.4031, 0.5573, 0.7877], ["C", "2i", 0.4349, 0.9494, 0.632], ["C", "2i", 0.4605, 0.8129, 0.5427], ["O", "2i", 0.0813, 0.6768, 0.2311], ["O", "2i", 0.3535, 0.6657, 0.3794], ["O", "2i", 0.4523, 0.8823, 0.2097], ["Cl", "2i", 0.1219, 0.2974, 0.0578], ["Cl", "2i", 0.2091, 0.9672, 0.8802]], "relaxed_in": "r²SCAN+rVV10", "starting_structure": "a measured one from the Crystallography Open Database"}, "values": {"mean_charges_e": {"N": -0.95, "H": 0.12, "Pt": 1.23, "C": 0.53, "O": -0.95, "Cl": -0.45}, "charges_of_unlike_sites_e": {"N1": -1.3, "N2": -1.25, "N3": -0.59, "N4": -0.67, "H1": 0.04, "H2": 0.06, "H3": 0.08, "H4": 0.06, "H5": 0.07, "H6": 0.04, "H7": 0.05, "H8": 0.47, "H9": 0.09, "H10": 0.09, "H11": 0.07, "H12": 0.65, "H13": 0.06, "H14": 0.05, "H15": 0.06, "H16": 0.05, "H17": 0.08, "H18": 0.06, "C1": 1.52, "C2": 0.33, "C3": -0.03, "C4": 1.36, "C5": -0.02, "C6": -0.02, "C7": 0.34, "C8": 0.66, "C9": 0.66, "O1": -1.25, "O2": -0.79, "O3": -0.82}, "mean_basin_volumes_Å3": {"N": 13.6, "H": 6.0, "Pt": 13.6, "C": 8.5, "O": 14.7, "Cl": 29.4}}, "ground_state": {"method": "r²SCAN+rVV10", "program": "our DFT code", "energy_above_hull_meV_per_atom": 299, "magnetic_order": "none"}, "notes_on_the_results": {"notes": ["The basins leave out 2% of the cell, where the density is under 0.001 electrons per bohr³.", "The remaining notes are on the crystal's structure and ground state.", "The crystal's relaxation moved far from the starting structure.", "Its volume ends 8% smaller than in the measured structure from which it began. The calculation leaves out thermal and zero-point expansion."]}, "run_times": {"this_property": ["Our DFT code, r²SCAN+rVV10 single point with Bader charges (73 atoms, 72 k-points): 1.8 min on 16 vCPUs (Intel Xeon)."]}}